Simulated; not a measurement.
{"series": "Guests put into the same voids of amorphous Ta₅₀N₃₂O₁₈, in which only the guest changes", "guest": "Pd", "host": "amorphous Ta₅₀N₃₂O₁₈", "what": "One extra Pd atom, put in turn into each cell's roomiest void and the roomiest that lies 4.5 Å or more from that, and the lowest way that was found out of the place in which it comes to rest. That can be the site of a host atom, which it has pushed away. These are single hops, often uphill or with neighbours moving too, and not a path across the film.", "method": "Plane-wave PAW DFT in our DFT code, in neutral cells at the host's own lattice, with a Gaussian smearing of 0.1 eV and no vibrational terms. r²SCAN relaxed the atoms to about 0.025 eV/Å, and ran climbing-image elastic bands to 0.06, at the one k-point (¼, ¼, ¼) and without the program's default test that a top has only one unstable direction. Its energies are single points with a search for lower electronic states, on a shifted 2×2×2 mesh, with a smooth cutoff centred on 540 eV, and are extrapolated to no smearing. PBEsol and RPBE have the same structures, scaled to the host's volume in that functional, with no relaxation or search of their own, so a very low barrier can come out negative. They start from r²SCAN's state, or for a foreign guest from V to Ni afresh, with a moment on it.", "search": "The learned potential PET-MAD-S 1.6 let the guest fall, up to six times, to any lower state that it found within 2 Å or behind a barrier under 0.3 eV. It then pulled it in up to 16 directions until it rested in a well 2 Å or more away, and relaxed up to six of those paths. r²SCAN ran up to four of the lowest. From r²SCAN's start, another learned potential then made bands to up to 32 points around the guest, and r²SCAN ran up to three of the lowest. Where r²SCAN met a lower start, both searches proposed again from there, for up to six rounds in all. r²SCAN's lowest band from the last start that moves the guest 1.8 Å or more is given, with any that ends in a well preferred. In 1 of the voids a like guest's result pointed to a much lower path or site, so its path, or its whole structure with this guest in its place, was tried too, with more rounds from any lower start. ", "definitions": "The solution energy is the cell's with the guest, less the host's and that of an atom of the guest's element. Where the host relaxed to a lower state once the guest was taken out, that state is the reference (host_settled_by_eV). The barrier is the path's top over its start, and the top over the element is the sum of those two. Any settling of the glass along the path counts in its top and end. Where the guest's resting place includes the chief moves of a still lower state, which the same cell reached once a guest was taken out in another run, that one is the reference (host_settled_in_another_run_by_eV). An element's reference is its crystal, relaxed in each functional: face-centred cubic Pd (μB an atom: 0.4 in r²SCAN, 0.2 in PBEsol, 0.4 in RPBE, though the real metal is no magnet). A rate is (kT/h) exp(−barrier/kT), with that prefactor assumed, for a guest that is already at the start. It ignores the hop back, and so is no rate of diffusion. Neighbours lie within 0.45 Å of the sum of the two covalent radii. Charges and volumes are Bader's, and are null where the program warned of unstable basins at or beside the guest, and for Be, whose charges proved erratic. Moments are Hirshfeld's, and in a host that is otherwise no magnet a small one on the cell alone may be an artefact. atoms_near lists those within 3.6 Å of the guest, by their x, y and z from it in Å. band is at the one k-point, and gives each image's distance of the guest from its start in Å, and its energy in eV. Of the other bands, an unfinished one was usually stopped as too high, so its top is no saddle, and one to no well ends under 0.05 eV below its top. band's_warnings are the program's own codes. estimated_change_at_a_relaxed_volume_eV comes from the pressures and the bulk modulus, and isn't included in any value.", "lab_check": "This missed its check. It rests on three loose measurements of Cu's activation energy, with a mark of 25% on average. The last probably includes the energy of solution, and our mean top over the element is 58% under it. We found no value that we could use for amorphous Ta–N, Ta–Si–N, Ti–Si–N, W–N or a carbide. In 32 scored cases in metallic glasses the same barrier was on average 53% off, and too low in all. So these single hops' barriers and rates shouldn't be taken for those of long-range diffusion. No solution energy was checked.", "known_errors": "Sites differ, so in nitrides and carbides a case's mean solution energy has a standard error of about 0.24 eV (34% of its typical size), and its mean barrier one of 0.23 eV (18%). In other hosts those are 0.16 eV (26%) and 0.18 eV (16%). A missed path leaves a barrier too high, and a missed site leaves a solution energy too high and usually its barrier too low. A settling of the glass that no run exposed counts as binding, and leaves a solution energy too low. The later rounds of the search lowered the first round's top by over 0.1 eV in 161 of 791 voids. In 5% of hops the motion across the top is chiefly the host's, so the barrier of the guest's own step may differ. In 15 cases, a search twice as hard from another seed moved 90 solution energies by a mean of 0.24 eV (31% of their mean size): 22 down and 14 up by over 0.1 eV, and at worst by 2.0. It moved 88 barriers by a mean of 0.29 eV (22% of their mean size): 22 down and 24 up by over 0.1 eV, and at worst by 2.5. It moved those 15 cases' mean barriers by a mean of 0.16 eV (12% of their mean size). Going from the one k-point to the mesh moved 1309 barriers of voids and vacancies by a mean of 0.05 eV (5% of their mean size), and a 3×3×3 mesh then moved 16 voids' barriers by a mean of 0.02 eV (1% of their mean size). VASP's r²SCAN, on the same structures, differed from 23 barriers by a mean of 0.005 eV (0.5% of their mean size). The test of a top's order left 13 voids' barriers unchanged, 12 of them in metallic glasses. Three more, in trial cells of nitrides, gave no comparison, as the repeat found a lower start. No larger cell was tried.", "the_host": {"cells": "3 periodic cells with no surface, chosen from four or five for a low energy and no strong Bragg peak, though so small a cell can be partly ordered or demixed. Learned potentials quenched them from the melt (NEP89, under 1 GPa, at about 100 and 600 K/ps; PET-MAD-S 1.6 at about 300 K/ps), with springs to keep hot anions from pairing. The learned PET-MAD-S 1.6 annealed each briefly and kept whichever of 410 or more local disturbances, swaps of unlike atoms among them, lowered it, and r²SCAN relaxed it to about zero stress. Such a glass can still settle further, and a deposited film can be more porous, less pure or crystalline.", "atoms_in_a_cell": {"N": 36, "O": 20, "Ta": 56}, "in_r²SCAN_without_spin": {"density_g_cm3": 13.16, "one_cell's_rough_bulk_modulus_GPa": 230, "states_at_the_Fermi_level_per_eV_and_atom": 0.28, "mean_Bader_charges_e": {"N": -1.71, "O": -1.29, "Ta": 1.56}}}, "over_the_voids": {"solution_energy_eV": {"count": 6, "mean": {"r²SCAN": 0.82, "PBEsol": 0.76, "RPBE": 0.99}, "r²SCAN's_range": [0.4, 1.48], "r²SCAN's_standard_error": 0.18, "methods'_agreement_beyond_0.05_eV": {"on_each_member's_sign": {"agree": 6, "disagree": 0}, "on_each_pair's_order": {"agree": 12, "disagree": 1, "too_close_to_tell": 2}}}, "barrier_eV": {"count": 6, "mean": {"r²SCAN": 1.19, "PBEsol": 1.22, "RPBE": 1.17}, "r²SCAN's_range": [0.73, 2.28], "r²SCAN's_standard_error": 0.24, "methods'_agreement_beyond_0.05_eV": {"on_each_member's_sign": {"agree": 6, "disagree": 0}, "on_each_pair's_order": {"agree": 12, "disagree": 1, "too_close_to_tell": 2}}}, "top_over_the_element_eV": {"count": 6, "mean": {"r²SCAN": 2.01, "PBEsol": 1.98, "RPBE": 2.16}, "r²SCAN's_range": [1.46, 2.91], "r²SCAN's_standard_error": 0.22, "methods'_agreement_beyond_0.05_eV": {"on_each_member's_sign": {"agree": 6, "disagree": 0}, "on_each_pair's_order": {"agree": 15, "disagree": 0}}}}, "voids": [{"cell": 1, "solution_energy_eV": {"r²SCAN": 0.73, "PBEsol": 0.64, "RPBE": 0.88}, "barrier_eV": {"r²SCAN": 0.73, "PBEsol": 0.63, "RPBE": 0.68}, "top_over_the_element_eV": {"r²SCAN": 1.46, "PBEsol": 1.27, "RPBE": 1.56}, "end_over_start_eV": {"r²SCAN": -0.76, "RPBE": -0.7}, "log10_of_the_hop's_rate_per_s": {"100 °C": {"r²SCAN": 3.0, "PBEsol": 4.4, "RPBE": 3.7, "spread": 1.4}, "400 °C": {"r²SCAN": 7.7, "PBEsol": 8.4, "RPBE": 8.1, "spread": 0.7}}, "in_r²SCAN": {"start's_distance_from_the_void_Å": 0.1, "at_the_start": {"neighbours": {"O": {"count": 2, "shortest_Å": 2.35, "mean_Å": 2.36}, "Ta": {"count": 8, "shortest_Å": 2.68, "mean_Å": 2.93}}, "charge_e": -0.42, "volume_Å³": 16.3, "moment_μB": 0.0}, "host_atoms_displaced_over_1_Å_at_the_start": {}, "rise_in_the_cell's_pressure_on_insertion_GPa": 1.25, "estimated_change_at_a_relaxed_volume_eV": {"solution_energy": -0.03, "barrier": -0.09}, "at_the_top": {"neighbours": {"N": {"count": 1, "shortest_Å": 2.2, "mean_Å": 2.2}, "O": {"count": 1, "shortest_Å": 2.49, "mean_Å": 2.49}, "Ta": {"count": 7, "shortest_Å": 2.6, "mean_Å": 2.94}}, "charge_e": -0.6, "volume_Å³": 19.3, "moment_μB": 0.0, "atoms_near": "N -1.83 -0.93 0.78; O -0.15 -0.09 2.49; Ta 1.61 0.29 -2.02; Ta 0.19 -2.31 -1.26; Ta 0.25 2.53 -0.75; N -0.24 -0.79 -2.56; O 0.97 2.26 1.22; Ta -0.46 -2.08 1.79; Ta -2.25 0.51 2.17; O 2.32 1.96 -0.93; Ta -1.08 1.00 -2.93; O 1.81 -1.88 2.14; N 0.48 -3.40 0.56; Ta 3.01 -1.71 0.41; N 3.29 -0.54 -1.29"}, "moving_most_across_the_top": "the guest", "at_the_end": {"neighbours": {"N": {"count": 1, "shortest_Å": 2.39, "mean_Å": 2.39}, "Ta": {"count": 8, "shortest_Å": 2.67, "mean_Å": 2.85}}, "charge_e": -0.89, "volume_Å³": 19.9, "moment_μB": 0.0}, "jump_Å": 2.22, "neighbours_left_behind": 6, "other_atoms_that_moved_over_1_Å": ["N 1.7", "Ta 1.2", "N 1.2"], "band": [[0.0, 0.0], [0.2, 0.57], [0.3, 0.44], [0.5, 0.4], [0.5, 0.47], [0.5, 0.36], [0.6, 0.28], [1.3, 0.74], [1.9, 0.13], [2.2, -0.42], [2.2, -0.7]], "other_bands'_tops_eV": ["2.03 (unfinished)", "2.85 (unfinished)"], "proposed_paths_that_gave_no_band": 1, "moved_with_spin": false, "rise_in_the_cell's_pressure_from_start_to_top_GPa": 1.31}}, {"cell": 1, "solution_energy_eV": {"r²SCAN": 1.21, "PBEsol": 1.12, "RPBE": 1.23}, "barrier_eV": {"r²SCAN": 0.8, "PBEsol": 0.83, "RPBE": 0.87}, "top_over_the_element_eV": {"r²SCAN": 2.02, "PBEsol": 1.95, "RPBE": 2.1}, "end_over_start_eV": {"r²SCAN": 0.4, "PBEsol": 0.47, "RPBE": 0.88}, "log10_of_the_hop's_rate_per_s": {"100 °C": {"r²SCAN": 2.0, "PBEsol": 1.7, "RPBE": 1.1, "spread": 0.9}, "400 °C": {"r²SCAN": 7.1, "PBEsol": 6.9, "RPBE": 6.6, "spread": 0.5}}, "in_r²SCAN": {"start's_distance_from_the_void_Å": 2.0, "at_the_start": {"neighbours": {"O": {"count": 2, "shortest_Å": 2.09, "mean_Å": 2.14}, "Ta": {"count": 6, "shortest_Å": 2.47, "mean_Å": 2.85}}, "charge_e": -0.38, "volume_Å³": 18.1, "moment_μB": 0.0, "atoms_near": "O 0.49 1.79 -0.97; O 1.25 -1.78 0.16; Ta -1.02 0.36 2.22; O -0.71 -1.67 -1.79; Ta -1.66 1.91 -0.68; Ta -2.25 -1.45 -0.09; Ta -0.05 -2.25 1.74; N 0.68 -0.55 2.81; Ta 1.25 -2.17 -1.79; O 1.47 -0.44 -2.78; O -2.26 0.61 -2.27; O 3.02 0.65 1.13; N -2.09 2.27 1.23; N -0.91 -3.28 0.17; Ta 0.84 1.60 -2.92"}, "host_atoms_displaced_over_1_Å_at_the_start": {}, "rise_in_the_cell's_pressure_on_insertion_GPa": 3.07, "estimated_change_at_a_relaxed_volume_eV": {"solution_energy": -0.18, "barrier": 0.07}, "at_the_top": {"neighbours": {"O": {"count": 3, "shortest_Å": 2.06, "mean_Å": 2.24}, "Ta": {"count": 6, "shortest_Å": 2.53, "mean_Å": 3.08}}, "charge_e": 0.13, "volume_Å³": 17.7, "moment_μB": 0.0}, "moving_most_across_the_top": "the guest", "at_the_end": {"neighbours": {"O": {"count": 3, "shortest_Å": 2.13, "mean_Å": 2.26}, "Ta": {"count": 3, "shortest_Å": 2.64, "mean_Å": 2.8}}, "charge_e": 0.2, "volume_Å³": 18.2, "moment_μB": 0.0}, "jump_Å": 2.61, "neighbours_left_behind": 7, "other_atoms_that_moved_over_1_Å": ["O 1.1"], "band": [[0.0, 0.0], [0.1, 0.07], [1.0, 0.82], [1.5, 0.65], [1.8, 0.27], [1.9, 0.49], [1.9, 0.32], [1.9, 0.31], [2.6, 0.4]], "band's_warnings": ["neb_end_point"], "other_bands'_tops_eV": ["0.82", "1.72 (unfinished)", "1.90 (unfinished)"], "moved_with_spin": false, "rise_in_the_cell's_pressure_from_start_to_top_GPa": -0.74}}, {"cell": 2, "doubts": ["Some of these results are doubtful; see the notes after them."], "solution_energy_eV": {"r²SCAN": 1.48, "PBEsol": 1.32, "RPBE": 1.71}, "end_over_start_eV": {"PBEsol": -0.11, "RPBE": -0.31}, "log10_of_the_hop's_rate_per_s": {"100 °C": {"r²SCAN": 1.2, "PBEsol": -3.1, "RPBE": 3.4, "spread": 6.5}, "400 °C": {"r²SCAN": 6.7, "PBEsol": 4.3, "RPBE": 7.9, "spread": 3.6}}, "host_settled_by_eV": {"r²SCAN": 1.74}, "in_r²SCAN": {"start's_distance_from_the_void_Å": 3.2, "at_the_start": {"neighbours": {"N": {"count": 1, "shortest_Å": 2.28, "mean_Å": 2.28}, "O": {"count": 2, "shortest_Å": 2.25, "mean_Å": 2.28}, "Ta": {"count": 7, "shortest_Å": 2.6, "mean_Å": 2.88}}, "charge_e": -0.34, "volume_Å³": 16.5, "moment_μB": 0.0}, "host_atoms_displaced_over_1_Å_at_the_start": {"N": 4, "O": 2}, "rise_in_the_cell's_pressure_on_insertion_GPa": 1.14, "estimated_change_at_a_relaxed_volume_eV": {"solution_energy": 0.02, "barrier": -0.07}, "at_the_top": {"neighbours": {"N": {"count": 1, "shortest_Å": 2.12, "mean_Å": 2.12}, "Ta": {"count": 4, "shortest_Å": 2.53, "mean_Å": 2.62}}, "charge_e": -0.28, "volume_Å³": 18.1, "moment_μB": 0.0, "atoms_near": "N 0.91 1.89 -0.29; Ta 0.45 -0.93 2.31; Ta 0.78 -2.17 -1.21; N -1.25 -2.17 -0.76; Ta -0.82 2.01 -1.46; N 0.86 -2.37 0.91; O -2.66 0.14 0.42; Ta 2.72 0.20 0.21; O -1.49 0.29 -2.30; O -1.25 0.21 2.75; O -1.61 3.07 0.02; Ta 1.74 2.93 1.05"}, "moving_most_across_the_top": "N, 2.1 Å from the guest", "at_the_end": {"neighbours": {"N": {"count": 1, "shortest_Å": 2.13, "mean_Å": 2.13}, "Ta": {"count": 7, "shortest_Å": 2.53, "mean_Å": 2.76}}, "charge_e": -1.07, "volume_Å³": 20.1, "moment_μB": 0.0}, "jump_Å": 2.68, "neighbours_left_behind": 6, "other_atoms_that_moved_over_1_Å": ["Ta 1.4", "Ta 1.1"], "band": [[0.0, 0.0], [0.3, 0.19], [0.3, 0.39], [0.8, 0.67], [1.1, 0.94], [1.8, 0.24], [2.1, 0.27], [2.3, 0.05], [2.5, -0.06], [2.6, -0.43], [2.7, -0.44]], "band's_warnings": ["neb_end_point"], "other_bands'_tops_eV": ["0.96", "1.01", "1.05", "0.74 (to no well)", "1.25 (unfinished)", "1.68 (unfinished)"], "moved_with_spin": false, "rise_in_the_cell's_pressure_from_start_to_top_GPa": 1.73}, "notes_on_the_results": {"doubts": ["The host settled by 1.7 eV around this guest, so its cell is no longer quite the one that other guests met."]}}, {"cell": 2, "took_the_site_of_a_host_atom": "O", "solution_energy_eV": {"r²SCAN": 0.4, "PBEsol": 0.58, "RPBE": 0.57}, "barrier_eV": {"r²SCAN": 1.39, "PBEsol": 1.32, "RPBE": 1.47}, "top_over_the_element_eV": {"r²SCAN": 1.79, "PBEsol": 1.89, "RPBE": 2.03}, "end_over_start_eV": {"r²SCAN": 0.24, "PBEsol": 0.1, "RPBE": 0.42}, "log10_of_the_hop's_rate_per_s": {"100 °C": {"r²SCAN": -5.8, "PBEsol": -4.9, "RPBE": -6.9, "spread": 2.0}, "400 °C": {"r²SCAN": 2.8, "PBEsol": 3.3, "RPBE": 2.2, "spread": 1.1}}, "host_settled_in_another_run_by_eV": {"r²SCAN": 0.3}, "in_r²SCAN": {"start's_distance_from_the_void_Å": 1.3, "at_the_start": {"neighbours": {"N": {"count": 1, "shortest_Å": 2.43, "mean_Å": 2.43}, "O": {"count": 1, "shortest_Å": 2.41, "mean_Å": 2.41}, "Ta": {"count": 6, "shortest_Å": 2.49, "mean_Å": 2.68}}, "charge_e": -0.93, "volume_Å³": 19.9, "moment_μB": 0.0, "atoms_near": "O 2.14 -0.45 -1.00; N -0.59 2.20 -0.82; Ta -2.24 1.09 -0.11; Ta 1.53 1.73 -1.06; Ta 1.28 -2.27 -0.28; Ta -1.53 -1.90 -1.15; Ta 0.57 -1.07 2.44; O 1.84 0.63 2.21; Ta 1.04 -0.47 -2.80; N -3.09 -0.71 -0.52; O -0.10 -2.93 1.41; O -0.57 0.62 3.21; O -2.82 0.80 1.71; N 1.73 2.83 0.87; Ta 0.77 2.33 2.62"}, "host_atoms_displaced_over_1_Å_at_the_start": {"N": 3, "O": 3}, "rise_in_the_cell's_pressure_on_insertion_GPa": 1.88, "estimated_change_at_a_relaxed_volume_eV": {"solution_energy": 0.03, "barrier": 0.0}, "at_the_top": {"neighbours": {"N": {"count": 1, "shortest_Å": 2.37, "mean_Å": 2.37}, "O": {"count": 1, "shortest_Å": 2.49, "mean_Å": 2.49}, "Ta": {"count": 7, "shortest_Å": 2.54, "mean_Å": 2.8}}, "charge_e": -0.93, "volume_Å³": 20.1, "moment_μB": 0.0, "atoms_near": "N -0.38 2.33 0.04; O 2.46 -0.25 -0.30; Ta 1.77 1.82 -0.12; Ta -2.05 1.32 0.75; Ta -1.49 -1.77 1.14; Ta 1.55 -2.02 0.50; Ta 1.58 -0.13 -2.28; N -2.84 -0.54 0.24; N -0.47 0.69 -2.96; Ta 0.01 2.51 -2.01; Ta 0.62 -0.79 3.15; O 0.15 -2.69 2.20"}, "moving_most_across_the_top": "the guest", "at_the_end": {"neighbours": {"N": {"count": 2, "shortest_Å": 2.35, "mean_Å": 2.4}, "Ta": {"count": 10, "shortest_Å": 2.48, "mean_Å": 2.94}}, "charge_e": -0.88, "volume_Å³": 18.0, "moment_μB": 0.0}, "jump_Å": 2.15, "neighbours_left_behind": 3, "other_atoms_that_moved_over_1_Å": ["Ta 1.6", "Ta 1.5"], "band": [[0.0, 0.0], [0.1, 0.72], [0.1, 0.79], [0.3, 1.03], [0.9, 1.36], [1.4, 1.06], [2.0, 0.46], [2.0, 0.53], [2.1, 0.42], [2.1, 0.3]], "other_bands'_tops_eV": ["1.36", "1.74 (unfinished)", "2.57 (unfinished)", "3.29 (unfinished)", "1.86 (unfinished)"], "moved_with_spin": false, "rise_in_the_cell's_pressure_from_start_to_top_GPa": 0.14}}, {"cell": 3, "solution_energy_eV": {"r²SCAN": 0.43, "PBEsol": 0.34, "RPBE": 0.68}, "barrier_eV": {"r²SCAN": 1.09, "PBEsol": 1.3, "RPBE": 1.16}, "top_over_the_element_eV": {"r²SCAN": 1.53, "PBEsol": 1.65, "RPBE": 1.84}, "end_over_start_eV": {"r²SCAN": 1.02, "PBEsol": 1.25, "RPBE": 1.06}, "log10_of_the_hop's_rate_per_s": {"100 °C": {"r²SCAN": -1.9, "PBEsol": -4.7, "RPBE": -2.7, "spread": 2.8}, "400 °C": {"r²SCAN": 5.0, "PBEsol": 3.4, "RPBE": 4.5, "spread": 1.6}}, "in_r²SCAN": {"start's_distance_from_the_void_Å": 2.5, "at_the_start": {"neighbours": {"N": {"count": 2, "shortest_Å": 2.15, "mean_Å": 2.27}, "O": {"count": 1, "shortest_Å": 2.42, "mean_Å": 2.42}, "Ta": {"count": 5, "shortest_Å": 2.72, "mean_Å": 2.85}}, "charge_e": -0.01, "volume_Å³": 19.1, "moment_μB": 0.0}, "host_atoms_displaced_over_1_Å_at_the_start": {}, "rise_in_the_cell's_pressure_on_insertion_GPa": 0.45, "estimated_change_at_a_relaxed_volume_eV": {"solution_energy": 0.0, "barrier": 0.0}, "at_the_top": {"neighbours": {"O": {"count": 2, "shortest_Å": 2.31, "mean_Å": 2.4}, "Ta": {"count": 5, "shortest_Å": 2.82, "mean_Å": 3.32}}, "charge_e": 0.23, "volume_Å³": 21.4, "moment_μB": 0.0, "atoms_near": "O -0.20 0.96 -2.10; O -1.64 -1.85 -0.28; N -1.17 1.85 1.32; N 0.62 -2.53 0.86; Ta 1.36 -2.23 -1.05; O -0.16 -1.69 -2.42; O -1.47 -1.09 2.44; O 1.83 2.45 -0.03; N 2.61 -0.75 -1.82; Ta -1.64 -0.38 -2.91; Ta 1.69 0.69 -2.85; Ta 0.29 3.31 1.15; Ta -2.38 0.76 2.49; Ta -1.32 -2.94 1.54"}, "moving_most_across_the_top": "the guest", "at_the_end": {"neighbours": {"N": {"count": 1, "shortest_Å": 2.26, "mean_Å": 2.26}, "Ta": {"count": 3, "shortest_Å": 2.65, "mean_Å": 3.0}}, "charge_e": 0.18, "volume_Å³": 21.1, "moment_μB": 0.0}, "jump_Å": 2.52, "neighbours_left_behind": 8, "other_atoms_that_moved_over_1_Å": [], "band": [[0.0, 0.0], [0.4, 0.17], [0.9, 0.58], [1.4, 1.03], [1.8, 1.12], [2.0, 1.11], [2.5, 1.04]], "other_bands'_tops_eV": ["1.13", "1.13", "1.15", "1.15"], "moved_with_spin": false, "rise_in_the_cell's_pressure_from_start_to_top_GPa": -0.54}}, {"cell": 3, "solution_energy_eV": {"r²SCAN": 0.63, "PBEsol": 0.57, "RPBE": 0.87}, "barrier_eV": {"r²SCAN": 2.28, "PBEsol": 2.08, "RPBE": 2.14}, "top_over_the_element_eV": {"r²SCAN": 2.91, "PBEsol": 2.65, "RPBE": 3.01}, "end_over_start_eV": {"r²SCAN": 1.09, "PBEsol": 1.07, "RPBE": 0.92}, "log10_of_the_hop's_rate_per_s": {"100 °C": {"r²SCAN": -17.9, "PBEsol": -15.2, "RPBE": -16.0, "spread": 2.7}, "400 °C": {"r²SCAN": -3.9, "PBEsol": -2.4, "RPBE": -2.9, "spread": 1.5}}, "in_r²SCAN": {"start's_distance_from_the_void_Å": 0.6, "at_the_start": {"neighbours": {"N": {"count": 1, "shortest_Å": 2.09, "mean_Å": 2.09}, "O": {"count": 1, "shortest_Å": 2.33, "mean_Å": 2.33}, "Ta": {"count": 8, "shortest_Å": 2.53, "mean_Å": 2.89}}, "charge_e": -0.74, "volume_Å³": 18.1, "moment_μB": 0.0}, "host_atoms_displaced_over_1_Å_at_the_start": {"N": 1, "O": 1}, "rise_in_the_cell's_pressure_on_insertion_GPa": 1.41, "estimated_change_at_a_relaxed_volume_eV": {"solution_energy": -0.04, "barrier": -0.03}, "at_the_top": {"neighbours": {"N": {"count": 2, "shortest_Å": 2.09, "mean_Å": 2.13}, "O": {"count": 1, "shortest_Å": 2.08, "mean_Å": 2.08}, "Ta": {"count": 6, "shortest_Å": 2.6, "mean_Å": 2.92}}, "charge_e": 0.08, "volume_Å³": 16.7, "moment_μB": 0.0, "atoms_near": "O 1.22 -1.57 0.58; N -0.92 1.05 -1.56; N -1.15 0.63 1.72; Ta -2.24 1.32 0.16; Ta -0.57 -2.02 1.68; Ta 0.60 2.42 -1.10; O 2.40 1.13 -1.06; O 1.86 -1.12 -1.93; N -2.06 -2.12 -0.01; Ta 2.82 -0.83 -0.29; Ta 0.08 2.42 1.81; Ta -0.18 0.55 -3.47"}, "moving_most_across_the_top": "the guest", "at_the_end": {"neighbours": {"N": {"count": 1, "shortest_Å": 2.44, "mean_Å": 2.44}, "O": {"count": 1, "shortest_Å": 2.42, "mean_Å": 2.42}, "Ta": {"count": 8, "shortest_Å": 2.59, "mean_Å": 2.9}}, "charge_e": -0.51, "volume_Å³": 17.7, "moment_μB": 0.0}, "jump_Å": 4.49, "neighbours_left_behind": 9, "other_atoms_that_moved_over_1_Å": ["Ta 2.1"], "band": [[0.0, 0.0], [0.1, 0.16], [1.7, 2.28], [3.1, 0.96], [3.1, 1.54], [3.0, 1.38], [3.3, 2.17], [3.7, 1.32], [4.2, 1.01], [4.5, 1.35], [4.5, 1.1]], "band's_warnings": ["neb_end_point"], "other_bands'_tops_eV": ["2.28", "2.76 (unfinished)", "2.88 (unfinished)", "3.14 (unfinished)", "2.40 (unfinished)", "2.78 (unfinished)"], "moved_with_spin": false, "rise_in_the_cell's_pressure_from_start_to_top_GPa": 0.43}}], "run_times": ["a search for paths on the learned potential PET-MAD-S 1.6 (113 atoms): 3,682 s on 16 vCPUs (AMD EPYC).", "r²SCAN relaxations and elastic bands in our DFT code, for a guest in a void, 22 runs (113 atoms): 39 to 200 s each on one H100.", "searches for saddles and their ends with a learned potential, and not DFT, 11 runs (113 atoms): 44 to 143 s each on one shared H100.", "searches for lower electronic states, and single points in r²SCAN, PBEsol and RPBE, in our DFT code, 8 runs (112 to 113 atoms): 52 to 210 s each on one H100.", "a search for paths on the learned potential PET-MAD-S 1.6, 4 runs (113 atoms): 2,403 to 2,735 s each on 4 vCPUs (AMD EPYC, AMD EPYC 9755).", "r²SCAN relaxation of an element's crystal in our DFT code (1 atoms): 187 s on 8 vCPUs (Intel Xeon).", "PBEsol relaxation of an element's crystal in our DFT code (1 atoms): 28 s on 8 vCPUs (Intel Xeon).", "RPBE relaxation of an element's crystal in our DFT code (1 atoms): 20 s on 8 vCPUs (Intel Xeon).", "searches for lower electronic states, and single points in r²SCAN, PBEsol and RPBE, in our DFT code, 2 runs (112 atoms): 53 to 59 s each on one H200."]}